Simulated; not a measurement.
{"formula": "Hg3MnBr8", "space_group": "R-3m", "property": "magnetic ground state among collinear orders", "method": {"name": "r²SCAN+U+rVV10 (U = 1.7 eV on Mn)", "program": "dft", "known_error": "On oxides and halides with a U in our tests, it told rightly whether a magnet has a net moment or is an antiferromagnet in 158 of 184, missed measured ordered moments by 0.3 μB on average, and gave an order to 10 of 11 that really have none. Its competing phases and elements may have used any of our builds. Put on one zero, their energies agreed within 0.13 meV per atom in nine of ten, but about one magnetic run in fifty ended in another state."}, "notes": ["The moments are spins alone, and a site's is that within a sphere whose radius is about 0.4 of its atom's shortest bond.", "The values with spin–orbit coupling rest on a further run, with no atom moved and the spins started along c. All the others leave it out.", "In our tests on five chlorides and bromides, the gap in r²SCAN with a U was up to 1.5 eV too narrow."], "caution": "Some of these results are doubtful; see the notes after them.", "structure": {"cell": {"a": 7.995, "c": 18.806}, "sites": [["Hg", "9d", 0.5, 0, 0.5], ["Mn", "3b", 0, 0, 0.5], ["Br", "6c", 0, 0, 0.2512], ["Br", "18h", 0.1603, 0.8397, 0.5832]], "relaxed_in": "r²SCAN+U+rVV10 (U = 1.7 eV on Mn)", "starting_structure": "a calculated one from the Alexandria database"}, "values": {"magnetic_order": "antiferromagnetic", "kind_of_order_is_decided_in_this_method": true, "net_moment_μB_per_formula_unit": 0.0, "site_moments_μB": {"Mn": [4.58, -4.58]}, "with_spin_orbit": {"sizes_of_spin_moments_μB": {"Mn": 4.58}}, "without_it_on_the_same_k_points": {"sizes_of_spin_moments_μB": {"Mn": 4.58}}, "list_of_orders": [{"order": "the ground state's order (spins opposed in 2/3 of the Mn–Mn pairs at 7.78 Å)", "energy_meV_per_magnetic_atom": -1.0}, {"order": "spins opposed in 1/3 of the Mn–Mn pairs at 7.78 Å", "energy_meV_per_magnetic_atom": -0.8}, {"order": "spins opposed in all of the Mn–Mn pairs at 7.78 Å", "energy_meV_per_magnetic_atom": -0.7}, {"order": "parallel spins", "energy_meV_per_magnetic_atom": 0}]}, "ground_state": {"method": "r²SCAN+U+rVV10", "program": "dft", "energy_above_hull_meV_per_atom": 20}, "notes_on_the_results": {"notes": ["By their coarse meshes of k-points, the list's energies can be several meV off.", "Spins are opposed in 2/3 of the Mn–Mn pairs at 7.78 Å and in 2/3 at 7.99 Å. The spins form alternating (012) layers, 5.6 Å apart. With its spins parallel, the net moment is 5.00 μB per formula unit, which counts the spin outside the spheres too. The spins lie 7.8 Å or more apart and hardly couple, so they would be paramagnetic at all but the lowest temperatures.", "This is the lowest state found from eight collinear starts. The list's distances and energies, per Mn, are from rougher runs with fewer k-points, on the structure relaxed from parallel spins. With the full k-points, and relaxed only where that promised a gain, this state lies 1.0 meV per Mn below parallel spins. Relaxing this order promised next to no gain, so its structure is the one to which the parallel start relaxed."]}}